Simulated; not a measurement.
{"material": "amorphous Sn₅₂Si₂₆Zn₂₂ oxide", "nominal_atomic_percent": {"O": 64.03, "Si": 9.35, "Sn": 18.71, "Zn": 7.91}, "how_its_cells_were_made": "The learned potential PET-MAD-S 1.6 cooled 6 melts of about 102 atoms (starting temperature 3500 to 3800 K) at 77 to 84 K/ps, with its pressure corrected to DFT's, to 45% of their starting temperature, and then to 300 K in a few ps. VASP, in r²SCAN+rVV10 without spin, then relaxed each glass's atoms and volume at 0 K. Springs kept the hot anions from pairing. So fast a quench leaves more disorder than a real glass has, and the composition may really crystallise or unmix.", "cell": "Number 1 of 6. One cell's values scatter about the glass's.", "atoms_in_the_cell": {"O": 64, "Si": 9, "Sn": 19, "Zn": 8}, "structure": {"method": "A learned potential's quench, last relaxed in r²SCAN+rVV10 by our DFT code.", "cubic_cell_side_angstrom": 10.994, "positions_angstrom": {"O": [[5.04, 0.81, 2.25], [9.96, 1.99, 1.86], [4.04, 1.74, 8.24], [10.3, 0.61, 8.36], [7.33, 6.18, 4.58], [6.91, 2.45, 1.37], [5.84, 10.42, 8.29], [3.22, 9.45, 3.28], [6.01, 2.65, 9.74], [3.03, 3.45, 5.86], [1.56, 8.28, 6.76], [3.53, 3.05, 10.93], [7.85, 4.97, 9.5], [9.35, 0.0, 10.7], [5.98, 3.75, 5.25], [4.26, 7.67, 1.42], [2.08, 10.59, 7.93], [5.76, 4.86, 0.2], [10.89, 4.68, 9.9], [10.31, 0.17, 3.64], [8.75, 9.02, 1.33], [1.68, 6.76, 9.45], [3.41, 0.59, 10.62], [5.59, 9.04, 3.34], [6.49, 1.69, 7.05], [3.15, 6.08, 7.33], [1.36, 5.58, 3.0], [10.56, 9.86, 6.23], [0.35, 9.75, 1.71], [2.64, 4.06, 8.93], [2.1, 0.93, 2.6], [10.24, 1.57, 5.8], [5.26, 4.36, 7.68], [8.18, 1.67, 4.44], [3.25, 3.4, 2.81], [0.92, 3.15, 3.91], [9.16, 2.54, 10.13], [7.03, 6.88, 1.86], [6.46, 8.22, 10.12], [0.77, 8.45, 4.29], [10.12, 7.2, 5.86], [4.31, 6.31, 9.72], [8.21, 10.67, 7.11], [0.52, 1.76, 10.44], [8.13, 4.52, 6.78], [7.64, 0.07, 2.35], [10.77, 4.3, 7.1], [9.5, 4.35, 3.98], [3.59, 8.42, 8.44], [10.11, 6.8, 8.82], [0.0, 6.73, 0.47], [4.29, 1.31, 4.99], [4.05, 6.97, 4.04], [1.39, 5.67, 5.62], [6.64, 7.28, 6.95], [1.72, 0.24, 5.14], [6.3, 10.47, 5.56], [6.42, 0.12, 0.06], [3.84, 9.39, 6.09], [1.41, 2.24, 7.68], [8.78, 4.48, 1.19], [8.46, 9.16, 4.43], [1.25, 3.64, 1.26], [9.71, 6.83, 3.08]], "Si": [[2.76, 9.3, 7.26], [3.1, 6.86, 8.74], [6.67, 0.07, 7.0], [10.08, 1.16, 9.8], [1.75, 4.05, 2.75], [4.25, 8.12, 2.97], [6.53, 0.91, 1.56], [0.18, 6.36, 9.97], [0.21, 8.44, 5.82]], "Sn": [[2.32, 2.03, 9.44], [7.42, 3.61, 10.85], [1.3, 10.24, 3.41], [5.7, 6.85, 0.35], [10.06, 2.34, 3.9], [1.74, 4.31, 7.11], [9.39, 5.0, 8.28], [10.49, 3.48, 0.5], [10.9, 5.87, 4.37], [4.75, 2.67, 6.47], [4.59, 4.23, 9.59], [3.46, 1.81, 1.51], [9.62, 10.89, 1.71], [6.41, 5.41, 6.27], [8.19, 5.58, 2.85], [5.18, 0.81, 9.62], [0.64, 0.58, 6.87], [4.61, 10.43, 4.55], [8.96, 10.88, 5.26]], "Zn": [[7.74, 2.85, 5.86], [7.73, 9.52, 10.77], [10.45, 7.99, 1.66], [5.78, 8.35, 8.29], [2.5, 2.01, 4.49], [7.45, 8.84, 2.81], [8.11, 7.72, 5.6], [2.94, 6.76, 5.47]]}}, "density": {"method": "The volume that VASP's r²SCAN+rVV10 gave after the learned potential's quench.", "known_error": "It was 4% from the measured density (root mean square) in 45 oxide glasses and dense films.", "g_per_cm3": 5.07}, "thermal_conductivity": {"method": "Calculated by the harmonic theory of Allen and Feldman, in r²SCAN+rVV10 without spin, by our plane-wave PAW DFT code. That relaxed the cell's atoms again at its volume, to 0.003 eV/Å, and found its force constants by perturbation theory, at 500 eV and Γ. They were interpolated to 4×4×4 wavevectors, with the long-ranged forces of the Born charges. A mode's diffusivity sums its couplings to the others by the heat flux, and we gave that sum's delta function a Gaussian's standard deviation of 1.2 meV, which is four spacings of the lower half of the modes. The modes have Bose–Einstein statistics, and the structure is frozen at every temperature. Anharmonicity, the long free paths of sound waves, any electrons' heat and a film's interfaces are left out.", "known_error": "It usually reads low, and it failed its check on films. For about 55 bulk oxide glasses at room temperature, it gave a median 0.8 of the measured value, and 0.65 to 1.1 for eight in ten. About a quarter of those were measured as diffusivities, which we multiplied by our own heat capacities. For 19 oxide and nitride films the median was 0.8 too, but that range was 0.5 to 1.6, and it predicted the changes between one laboratory's films no better than assuming none. In–Zn and In–Ga–Zn oxides read 0.45 to 0.75, and no oxide of Hf or Zr could be checked. Other temperatures are nearly unchecked, and the cold values can be much lower still, as Si₃N₄'s was at 100 K.", "at_300_k_w_per_m_k": 0.612, "along_x_y_and_z_at_300_k_w_per_m_k": [0.632, 0.578, 0.626], "by_temperature_w_per_m_k": {"100 K": 0.351, "150 K": 0.458, "200 K": 0.529, "250 K": 0.578, "300 K": 0.612, "400 K": 0.654, "500 K": 0.678, "600 K": 0.693}}, "dielectric_response": {"method": "Perturbation theory in r²SCAN+rVV10 by our DFT code, on a shifted 2×2×2 mesh, with the ions' part from the harmonic modes at Γ. One soft mode can dominate that part in a cell.", "known_error": "These weren't themselves checked against measurements. In 356 oxide cells both constants were a median 2% above those of a method in VASP, whose static constant erred by about 25% against measured oxides. That one was 1.6 to 1.8 times too high for five of nine films with much La or Zr, and only 0.4 to 0.6 of the four highest measured constants, those of Nb₂O₅, SrTa₂O₆, LaLuO₃ and a bismuth borate.", "electronic_dielectric_constant": 3.47, "static_dielectric_constant": 9.93, "mean_born_charges_e": {"O": -1.88, "Si": 3.23, "Sn": 3.89, "Zn": 2.18}}, "run_times": ["r²SCAN+rVV10 relaxation, perturbation theory with a field and Allen–Feldman sums in our DFT code (100 atoms): 646 s on 16 vCPUs (AMD EPYC)."]}